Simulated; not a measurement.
{"formula": "Zr4MoIn3", "space_group": "P4/mmm", "property": "orbital make-up of the electronic states", "method": {"name": "r²SCAN, with Löwdin's projections of the states", "program": "our DFT code", "known_error": "In our tests on 61 crystals, our DFT code and VASP agreed within 0.05 eV on a centre and 1 point on a share nine times in ten, but another choice of orbitals often changes a share by 10 to 60% of itself, and typically moves a centre by 0.1 eV, or by 0.3 for an early metal's d and 0.7 for a metal's p."}, "notes": ["Our DFT code projects the states on free atoms' orbitals, made orthogonal by Löwdin's method, and our own script averages over energy, so counts and shares are approximate.", "A shell's centre is the mean energy of the middle 80% of its filled states, over all its element's atoms, and its marks are the means around their 10% and 90% points. Its count includes its share of the bonds, so a formally empty shell has one too.", "Energies are from the Fermi level, and states are counted down to −17 eV. A shell may have gaps between its marks, so its centre is a mean and needn't be a level. Weight in a distant band can pull a mark far out, and the centre too.", "Densities of states are of both spins, and are converged to about 5%, except beside narrow peaks and in dips. Those at the Fermi level are averaged over about 0.1 eV, so beside a steep edge they take in its tail.", "The rest of the states lies in shells that aren't named, such as most elements' outer s, or in no orbital, as between the atoms. Most metals' empty p shells aren't projected on, so their neighbours' counts and shares take in part of that weight.", "These states are calculated without spin–orbit coupling, which would split In 5p."], "structure": {"cell": {"a": 3.378, "c": 15.021}, "sites": [["Zr", "2g", 0, 0, 0.1021], ["Zr", "2g", 0, 0, 0.3649], ["Mo", "1c", 0.5, 0.5, 0], ["In", "1d", 0.5, 0.5, 0.5], ["In", "2h", 0.5, 0.5, 0.2343]], "relaxed_in": "r²SCAN", "starting_structure": "a calculated one from the Alexandria database"}, "values": {"filled_shells": {"Zr 4d": {"electrons_per_atom": 3.1, "centre_eV": -1.82, "lower_mark_eV": -4.5, "upper_mark_eV": -0.5}, "Mo 4d": {"electrons_per_atom": 5.4, "centre_eV": -1.76, "lower_mark_eV": -3.2, "upper_mark_eV": -0.7}, "In 5s": {"electrons_per_atom": 1.1, "centre_eV": -6.22, "lower_mark_eV": -8.0, "upper_mark_eV": -3.3}, "In 5p": {"electrons_per_atom": 2.3, "centre_eV": -2.75, "lower_mark_eV": -6.2, "upper_mark_eV": -0.9}}, "states_at_the_fermi_level_per_eV_per_atom": 0.72, "mean_states_per_eV_per_atom_in_ranges_from_the_fermi_level": {"−1.5 to 0 eV": 0.84, "−0.3 to 0 eV": 0.48, "0 to 0.3 eV": 0.73, "0 to 1.5 eV": 0.76}, "shares_at_the_fermi_level_percent": {"Zr 4d": 67, "In 5p": 14, "Mo 4d": 11, "In 5s": 2, "the rest": 6}, "states_at_the_fermi_level_per_eV_per_atom_of_its_element": {"Zr 4d": 0.97, "Mo 4d": 0.6, "In 5s": 0.041, "In 5p": 0.27}}, "ground_state": {"method": "r²SCAN", "program": "our DFT code", "energy_above_hull_meV_per_atom": 47, "magnetic_order": "none"}, "notes_on_the_results": {"notes": ["Within 1.5 eV of the Fermi level the density of states, per eV and atom and averaged over about 0.1 eV, is highest (1.38) at −1.10 eV. It stays above half of that from −1.83 to −0.63 eV, which reaches beyond those 1.5 eV. Within 1.5 eV of the Fermi level it is lowest (0.42) at −0.20 eV."]}, "run_times": {"this_property": ["Our DFT code, r²SCAN single point with density of states (8 atoms, 363 k-points, 1,805-point k-mesh for the density of states): 14 s on 16 vCPUs (AMD EPYC)."]}}